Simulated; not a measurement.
{"formula": "Nb6Mo5Ga", "space_group": "Immm", "property": "plasma frequency and Fermi velocity", "method": {"name": "r²SCAN", "program": "The DFT code and BoltzTraP2 26.3.1", "known_error": "In our tests on 28 metals, its plasma frequencies missed the measured ones by 13% in the median and were mostly too high, most of all in the magnets Fe and FeSn, at 1.7 and 2.6 times the measured."}, "notes": ["BoltzTraP2 interpolated the bands from 454 irreducible k-points. The sums over the Fermi surface are at 300 K, without spin–orbit coupling. The plasma frequency is Drude's, unscreened. All electrons are taken to have one mean free path λ, which isn't calculated. Correlations that make electrons heavier are left out."], "values": {"plasma_frequency_eV": 4.33, "rms_fermi_velocity_1e5_m_per_s": 4.62, "resistivity_times_mean_free_path_1e-16_ohm_m2": 13.0, "lowest_plasma_frequency_eV": 4.08, "highest_plasma_frequency_eV": 4.51, "resistivity_times_mean_free_path_along_best_axis_1e-16_ohm_m2": 11.4, "resistivity_times_mean_free_path_along_worst_axis_1e-16_ohm_m2": 14.7}, "structure": {"cell": {"a": 4.524, "b": 6.472, "c": 13.676}, "sites": [["Nb", "4g", 0, 0.2413, 0], ["Nb", "8l", 0, 0.253, 0.3317], ["Mo", "2b", 0, 0.5, 0.5], ["Mo", "4i", 0, 0, 0.1685], ["Mo", "4j", 0.5, 0, 0.3397], ["Ga", "2c", 0.5, 0.5, 0]], "relaxed_in": "r²SCAN", "starting_structure": "a calculated one from the Alexandria database"}, "ground_state": {"method": "r²SCAN", "program": "dft", "energy_above_hull_meV_per_atom": 41, "magnetic_order": "none"}, "notes_on_the_results": {"notes": ["The plasma frequency is 4.51 eV along b, 4.40 along c and 4.08 along a, with a root mean square of 4.33. On their own k-mesh, these sums have 0.56 states per eV and atom at the Fermi level.", "The resistivity times λ is 11.4 × 10⁻¹⁶ Ω m² along b, 13.4 along c and 14.7 along a, with a harmonic mean of 13.0."]}, "run_times": {"this_property": ["r²SCAN single point with band energies, 5 runs (12 atoms, 240 k-points): from 10 s (bands at 77 k-points) to 24 s (bands at 320 k-points) on 16 vCPUs (AMD EPYC), summing to 93 s.", "BoltzTraP2, band interpolation and Boltzmann transport, 3 runs (12 atoms, 10 bands): from 4 s (77 irreducible k-points) to 6 s (454 irreducible k-points) on 4 vCPUs (AMD EPYC), summing to 15 s.", "Together these used 26 vCPU-minutes."]}}